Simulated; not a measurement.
{"formula": "LiNpSb2O8", "space_group": "Cmmm", "property": "effective masses", "method": {"name": "r²SCAN without spin–orbit coupling or phonons, as the bare bands' conductivity masses, averaged over each edge's carriers at 300 K", "program": "The DFT code and BoltzTraP2 26.3.1"}, "notes": ["A carrier's mass is the harmonic mean over directions.", "The distance to the next band is the least at one k-point, among the states within 0.1 eV of the edge.", "A density-of-states mass is that of one band with both spins which would hold as many carriers.", "The moments are held in their order, which a real crystal may have lost at 300 K. Another order, even of nearly the same energy, can halve or double a heavy mass.", "In reality an actinide's 5f bands are much changed by spin–orbit coupling and by correlation, which are left out, so the figures for any edge that is made of them are only a rough guide.", "Coordinates of k are in the reciprocal axes of the conventional cell.", "The remaining notes are on the crystal's structure and ground state.", "A partly filled 5f shell has several states in r²SCAN, and a calculation can end in one that is up to 0.1 eV per atom above the lowest, with another gap and another ranking of the magnetic orders.", "The ground state's moments on neptunium are the spins alone, without the orbital moments that spin–orbit coupling brings. The real moments on neptunium, and their order, may be quite different, or they may vanish.", "r²SCAN puts the filled 5f levels of neptunium too high and the empty ones too low, so the real gap may be much wider than r²SCAN's, as it was by 1.5 to 2 eV in our tests of three dioxides.", "r²SCAN can choose the wrong magnetic order, or give one to a crystal that really has none."], "caution": "Some of these results are doubtful; see the notes after them.", "structure": {"cell": {"a": 6.786, "b": 7.248, "c": 6.125}, "sites": [["Li", "2a", 0, 0, 0], ["Np", "2d", 0, 0, 0.5], ["Sb", "4l", 0, 0.5, 0.2426], ["O", "4i", 0, 0.319, 0], ["O", "4j", 0, 0.3219, 0.5], ["O", "8o", 0.2076, 0, 0.2556]], "relaxed_in": "r²SCAN", "starting_structure": "a calculated one from the Alexandria database"}, "values": {"electron_mass_mₑ": 1.3, "electron_masses_by_direction_mₑ": {"along c": 0.8, "along a": 1.2, "along b": 5.8}, "electron_density_of_states_mass_mₑ": 1.5, "effective_density_of_conduction_states_at_300_K_per_cm3": 4.7e+19, "conduction_bottom_at": "near k = (0.44, 0.06, 0)", "distance_to_the_next_conduction_band_of_its_spin_eV": 0.34, "distance_to_the_conduction_bottom_of_the_other_spin_eV": 0.37, "hole_mass_mₑ": 4.5, "hole_masses_by_direction_mₑ": {"along a": 2.7, "along b": 4.4, "along c": 16}, "hole_density_of_states_mass_mₑ": 2.7, "effective_density_of_valence_states_at_300_K_per_cm3": 1.1e+20, "valence_top_at": "zone-boundary point k = (0, 1, 0)", "distance_to_the_next_valence_band_of_its_spin_eV": 0.37, "distance_to_the_valence_top_of_the_other_spin_eV": 1.52}, "ground_state": {"method": "r²SCAN", "program": "dft", "energy_above_hull_meV_per_atom": 49, "magnetic_order": "ferromagnetic", "kind_of_order_is_decided_in_this_method": false}, "notes_on_the_results": {"notes": ["The gap of these bands, 1.03 eV, is well under HSE06's, 2.86, so their edges may be other states than the real ones, or have other shapes.", "The remaining notes are on the crystal's structure and ground state.", "The magnetic order is undecided, since the states that were compared may fill their orbitals differently."], "on_the_method": {"known_error": "We have no test on magnets or on bands as narrow as its holes', whose masses depend strongly on the functional, and whose real carriers often hop as small polarons."}}, "run_times": {"this_property": ["r²SCAN single point with band energies, 6 runs (12 atoms, 256 k-points, spin-polarised): from 16 s (bands at 75 k-points) to 43 s (bands at 320 k-points) on 16 vCPUs (Intel Xeon), summing to 2.7 min.", "r²SCAN single point with band energies (12 atoms, 256 k-points, bands at 1 k-point, spin-polarised): 40 s on 4 vCPUs (Intel Xeon).", "BoltzTraP2, band interpolation and Boltzmann transport (12 atoms, 5 bands, 558 irreducible k-points): 5 s on 4 vCPUs (AMD EPYC).", "Together these used 46 vCPU-minutes."]}}